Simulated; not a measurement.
{"formula": "RbH2PO4", "space_group": "I-42d", "property": "the elastic constants, and the bulk, shear and Young's moduli", "method": {"name": "small strains, starting from the crystal as relaxed in r²SCAN+rVV10", "program": "our DFT code", "run_in": "r²SCAN+rVV10", "as_run": ["Our DFT code strained the relaxed crystal, in r²SCAN+rVV10."], "in_general": "The cell is strained slightly along each independent direction, its atoms are relaxed, and the elastic constants are read from the stresses, in the ground state's own method and magnetic order. The moduli are Hill's means for a dense polycrystal at 0 K. They say how a perfect crystal gives at first, and nothing of when it yields or breaks. Our DFT code, VASP or ABINIT gives the forces and stresses, and our own scripts fit the constants to them. Outside our DFT code they also relax the atoms, and they correct VASP's stress for its cutoff.", "caveats": ["In the real crystal, the H of each of the shortest hydrogen bonds lies in one of two places at random. Here it lies midway between them."]}, "notes": ["Our DFT code strained the relaxed crystal, in r²SCAN+rVV10."], "caution": "Some of these results are doubtful; see the notes after them.", "values": {"bulk_modulus_in_GPa": null, "shear_modulus_in_GPa": null, "Young's_modulus_in_GPa": null}, "structure": {"cell": {"a": 7.5, "c": 7.198}, "sites": [["Rb", "4a", 0, 0, 0], ["H", "8d", 0.3606, 0.25, 0.125], ["P", "4b", 0, 0, 0.5], ["O", "16e", 0.0903, 0.6433, 0.8719]], "relaxed_in": "r²SCAN+rVV10", "starting_structure": "a calculated one from the Materials Project"}, "notes_on_the_results": {"notes": ["Stiffness: a strain of about 1% moves atoms by up to 0.23 Å, and that cell ends about 8 meV per atom below the relaxed crystal. So the crystal is unstable, or only a small barrier keeps it from a lower structure, and there are no reliable elastic constants. Atoms of the site H move furthest, one of them roughly along b, under the strain ε₃ = +1%, ε₆ = −1.5% (x along a and y in the plane of a and b).", "A linear fit to the stresses all the same gives, in GPa, C₁₁ = 87.8, C₁₂ = −7.4, C₁₃ = 18.4, C₃₃ = 63.9, C₄₄ = 10.0, C₆₆ = 5.5 (atoms relaxed under strains of about 1%, x along a and y in the plane of a and b). Hill's mean of those gives a bulk modulus of 33.2 GPa and a shear modulus of 15.1 GPa. These numbers may be far off, and don't count as results.", "That fit includes the lower structure's stress, so its numbers aren't this crystal's."]}, "run_times": {"this_calculation": ["Our DFT code, r²SCAN+rVV10 relaxation in a fixed cell for the elastic constants, 4 runs (16 atoms, 5×5×5 k-mesh): from 1.9 min to 4.3 min (both of those: 21 steps) on 16 vCPUs, summing to 11 min."]}}